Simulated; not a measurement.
{"formula": "Ba4Bi5As2", "space_group": "P2/m", "property": "optical response and colour of a metal", "method": {"name": "r²SCAN+rVV10", "program": "dft", "known_error": "In our tests on 21 metals, its reflectance near 633 nm missed the measured one by 4 percentage points in the median, but by 19 to 28 in copper, TiN and AuAl₂, and in an earlier test by 38 in VN."}, "notes": ["The spectrum is that of independent particles, without local fields or spin–orbit coupling. The free electrons' damping isn't calculated, but taken as 0.1 eV. The transitions between bands are smeared by 0.1 eV, and their lifetimes, which would smooth peaks and dips, are left out.", "The lowest plasmon is taken as the first energy at which ε₁ rises through zero with an ε₂ under 2, or under 5 if that zero is sharp. The strongest peak of energy loss can lie far higher. Over 8 eV ε₁ often grazes zero, so the plasmon can be many eV wide, and another zero could have counted. Its energy hasn't been tested against measurement."], "structure": {"cell": {"a": 8.155, "b": 4.949, "c": 9.657, "beta": 96.38}, "sites": [["Ba", "2m", 0.2684, 0, 0.5823], ["Ba", "2m", 0.2864, 0, 0.1385], ["Bi", "1b", 0, 0.5, 0], ["Bi", "2n", 0.031, 0.5, 0.3334], ["Bi", "2n", 0.348, 0.5, 0.8616], ["As", "2n", 0.4234, 0.5, 0.3821]], "relaxed_in": "r²SCAN+rVV10", "starting_structure": "a calculated one from the Alexandria database"}, "values": {"unscreened_plasma_energy_of_free_electrons_eV": 3.74, "least_unscreened_plasma_energy_over_polarisations_eV": 2.58, "polarisation_of_plasmon_and_onset": "in the direction in which the crystal conducts best", "lowest_plasmon_eV": 10.8, "interband_onset_eV": null, "reflectance_percent": {"450 nm": 42, "550 nm": 49, "633 nm": 51, "650 nm": 52}, "permittivity_at_633_nm": {"ε1": -3.5, "ε2": 10}, "dip_in_reflectance": {"wavelength_nm": 390, "reflectance_percent": 38}, "interband_ε2": {"0.5 eV": 60, "0.75 eV": 32, "1 eV": 20, "1.25 eV": 18, "1.5 eV": 13, "2 eV": 9.4, "3 eV": 7.3, "5 eV": 6.5}, "plasmonic_quality_−ε1/ε2_at_633_nm": 0.35, "colour_CIELAB": {"L*": 75, "a*": 0, "b*": 7, "C*": 7}, "sunlight_absorbed_by_an_opaque_piece_percent": 47, "daylight_through_a_10_nm_film_percent": 39, "width_of_hyperbolic_range_eV": 0.27, "absorption_of_a_small_sphere_in_water_um2_per_um3": {"400 to 700 nm": 21, "700 to 1350 nm": 6.3}, "mean_interband_ε2_from_800_to_2500_nm": 25}, "ground_state": {"method": "r²SCAN+rVV10", "program": "dft", "energy_above_hull_meV_per_atom": 40, "magnetic_order": "none"}, "notes_on_the_results": {"notes": ["A reflectance is a flat surface's at normal incidence, and the colour is that of its mirror reflection in daylight. They and ε are means over polarisations. The film is free-standing, and the sunlight is AM1.5G. The sphere is far smaller than the wavelength, and a value for a range is a mean over photon energy. The dip is the lowest clear local minimum from 390 to 750 nm, and its place is only rough.", "The crystal is so anisotropic that the film is calculated from the whole tensor of ε, and not from its mean. The film's value is the daylight that passes through flat grains which are much wider than the wavelength, averaged over all their orientations, for unpolarised light that falls face on. A single crystal 10 nm thick would pass 31 to 48%, depending on its orientation. A film whose grains are far smaller than its thickness would pass 40%, by Bruggeman's effective medium. We haven't tested either model of the grains against a measured film, and grains of a size between them can give a value outside both.", "The free electrons' plasma energy is 3.74 eV (5.0 along c, 3.1 perpendicular to the bc plane and 2.6 along b). The plasmon is given for light polarised in the direction in which the crystal conducts best. With the transitions between bands, the lowest plasmon lies at 10.80 eV, where that polarisation's ε₁ rises through zero and ε₂, with the free electrons' part, is 0.69.", "For light polarised in the direction in which the crystal conducts best, the ε₂ of the transitions between bands is already over 1 at 0.3 eV, the lowest energy that is looked at, so no onset is given. A clear window, in which it stays under 1 just above the plasmon, is looked for only where the plasmon lies under 5 eV.", "At 633 nm, by axis, ε is −9.2 + 12i at 16° from c, −9.0 + 14i at 22° from a and 7.6 + 3.5i along b. Depending on the polarisation, the reflectance runs from 25 to 66%, a contrast of 41 points.", "The absorption of a small sphere of it in water has no strong, clear peak between 0.5 and 5 eV, but rises to 77 μm² per μm³ by 5 eV. The sphere's plasmon needs ε₁ near −3.5 and a small ε₂.", "From 1.44 eV to 1.71 eV the crystal is hyperbolic: ε₁ is negative for one polarisation and positive for another, and in both larger in size than ε₂. The loss matters least at 1.56 eV, where ε is −17 + 15i at 41° from c and 5.8 + 3.0i along b. Its lower end is set by the negative ε₁, and just beyond it ε is −20 + 20i at 39° from c. Its upper end is set by the negative ε₁, and just beyond it ε is −12 + 12i at 31° from c.", "The remaining notes are on the crystal's structure and ground state.", "Spin–orbit coupling takes the ground state's density of states at the Fermi level from 0.38 to 0.30 per eV per atom."]}, "run_times": {"this_property": ["r²SCAN+rVV10 single point with independent-particle optics (11 atoms, 168 k-points, 84-point k-mesh for the optics, 197 bands, k·p interpolation between the k-points): 40 s on 16 vCPUs (AMD EPYC)."]}}